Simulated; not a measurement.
{"formula": "C12H12N4O3", "space_group": "P-1", "property": "relaxed structure and formation energy", "method": {"name": "r²SCAN+rVV10", "program": "dft", "known_error": "On molecular and organic crystals with hydrogen in our tests, none with a Hubbard U, it put 14 formation energies 0.1 eV per atom below their measured enthalpies, and made volumes 5% too small, on average. Its competing phases and elements may have used any of our builds. Put on one zero, their energies agreed within 0.13 meV per atom in nine of ten, but about one magnetic run in fifty ended in another state."}, "notes": ["The hull is built from a list of measured and predicted phases of these elements, in the same method. Most of those were relaxed by a learned potential and then loosely by DFT, which in a few left the potential's cell as it was.", "The formation energy leaves out zero-point energy, which matters with so much hydrogen, and in our tests those of compounds rich in N–H bonds lay 0.06 to 0.19 eV per atom below their measured enthalpies.", "The cohesive energy is relative to free atoms, and not to free molecules.", "An organic compound can lie far above the hull and still keep, since its bonds change only over high barriers.", "The groups are judged by their atoms' distances, and leave out bonds to metals.", "A label such as C1 counts that element's sites, in the structure's order.", "The formation energy is relative to graphite, H₂ molecules, O₂ molecules and N₂ molecules.", "Our list of phases has no other structure of this formula, so none was compared.", "In a crystal of molecules, the gap in r²SCAN+rVV10 was typically 35 to 45% narrower than by G₀W₀ in our tests."], "values": {"formation_energy_eV_per_atom": -0.19, "energy_above_hull_meV_per_atom": 246, "cohesive_energy_eV_per_atom": 4.97, "band_gap_eV": 2.07, "gap_is_direct": false, "least_direct_gap_eV": 2.12, "density_g_per_cm3": 1.58, "volume_Å3_per_atom": 8.85, "magnetic_order": "none", "covalent_groups_of_non_metals_per_formula_unit": {"C12H10N4O2": 1, "H2O": 1}, "dimensions_of_bonding": 0, "is_polar": false, "nearest_neighbours_Å": {"H–O": 0.97, "H–N": 1.02, "C–H": 1.08, "C–O": 1.23, "C–N": 1.29, "C–C": 1.39}, "neighbours": {"C1, C3, C5 and C6": "1 H at 1.08 to 1.09 Å, 1 N at 1.29 to 1.33 Å and 1 C at 1.39 to 1.45 Å (N–C–C 121 to 123°)", "C2": "1 N at 1.34 Å and 2 C at 1.39 and 1.49 Å", "C4": "1 O at 1.23 Å, 1 N at 1.36 Å and 1 C at 1.49 Å", "C7, C8, C10 and C12": "1 H at 1.08 to 1.09 Å and 2 C at 1.39 to 1.40 Å (C–C–C 120°)", "C9": "3 C (2 at 1.40 and 1 at 1.45 Å)", "C11": "1 O at 1.35 Å and 2 C at 1.39 and 1.40 Å", "H1, H2, H3, H7, H8, H9, H10 and H11": "1 C at 1.08 to 1.09 Å", "H4": "1 N at 1.02 Å, facing 1 O at 2.17 Å (N–H···O 151°)", "H5": "1 O at 0.97 Å, facing 1 N at 2.00 Å (O–H···N 154°)", "H6": "1 O at 0.98 Å, facing 1 N at 1.83 Å (O–H···N 174°)", "H12": "1 O at 1.00 Å, facing 1 O at 1.58 Å (O–H···O 177°)", "O1": "1 C at 1.23 Å", "O2": "2 H at 0.97 and 0.98 Å (109° apart)", "O3": "1 H at 1.00 Å and 1 C at 1.35 Å", "N1 and N2": "2 C at 1.33 to 1.34 Å (117° apart)", "N3": "1 H at 1.02 Å, 1 C at 1.36 Å and 1 N at 1.36 Å (C–N–N 119°)", "N4": "1 C at 1.29 Å and 1 N at 1.36 Å (C–N–N 116°)"}, "lowest_mixture_of_other_formulas": [{"formula": "NH4CH2O2N", "space_group": "Ibam", "share_of_atoms": 0.532, "formation_energy_eV_per_atom": -0.731, "structure_is_from": "the Materials Project"}, {"formula": "C", "share_of_atoms": 0.339}, {"formula": "NH3", "space_group": "P2_13", "share_of_atoms": 0.129, "formation_energy_eV_per_atom": -0.365, "structure_is_from": "the Materials Project"}], "energy_above_that_mixture_meV_per_atom": 246}, "structure": {"cell": {"a": 7.827, "b": 8.112, "c": 9.012, "alpha": 95.66, "beta": 100.22, "gamma": 100.52}, "sites": [["C", "2i", 0.0087, 0.0096, 0.196], ["C", "2i", 0.0104, 0.7158, 0.7538], ["C", "2i", 0.0829, 0.292, 0.394], ["C", "2i", 0.0676, 0.5611, 0.8037], ["C", "2i", 0.1029, 0.0169, 0.3438], ["C", "2i", 0.341, 0.4846, 0.1279], ["C", "2i", 0.3864, 0.1875, 0.131], ["C", "2i", 0.385, 0.7114, 0.5865], ["C", "2i", 0.4214, 0.3562, 0.1981], ["C", "2i", 0.421, 0.8793, 0.6522], ["C", "2i", 0.465, 0.07, 0.2056], ["C", "2i", 0.4628, 0.5935, 0.6604], ["H", "2i", 0.0173, 0.1058, 0.8833], ["H", "2i", 0.1094, 0.4064, 0.4745], ["H", "2i", 0.1475, 0.906, 0.381], ["H", "2i", 0.2216, 0.7079, 0.9989], ["H", "2i", 0.2559, 0.2998, 0.8097], ["H", "2i", 0.243, 0.2015, 0.6449], ["H", "2i", 0.2987, 0.1456, 0.0214], ["H", "2i", 0.2955, 0.6728, 0.4767], ["H", "2i", 0.365, 0.6085, 0.1958], ["H", "2i", 0.3637, 0.9731, 0.5941], ["H", "2i", 0.4352, 0.4622, 0.6106], ["H", "2i", 0.4758, 0.1484, 0.8159], ["O", "2i", 0.0149, 0.4217, 0.7255], ["O", "2i", 0.3121, 0.227, 0.7498], ["O", "2i", 0.4259, 0.9068, 0.1406], ["N", "2i", 0.0492, 0.8576, 0.8528], ["N", "2i", 0.1385, 0.1574, 0.4432], ["N", "2i", 0.1798, 0.588, 0.9408], ["N", "2i", 0.2448, 0.4555, 0.9928]], "relaxed_in": "r²SCAN+rVV10", "before_relaxation": {"source": "a measured one from the Crystallography Open Database", "space_group": "P-1", "cell": {"a": 8.062, "b": 8.186, "c": 9.449, "alpha": 95.12, "beta": 103.17, "gamma": 99.83}, "sites": [["C", "2i", 0.0113, 0.0166, 0.1931], ["C", "2i", 0.0142, 0.7151, 0.7571], ["C", "2i", 0.074, 0.2865, 0.3871], ["C", "2i", 0.0748, 0.5625, 0.8046], ["C", "2i", 0.1005, 0.0195, 0.337], ["C", "2i", 0.3395, 0.4801, 0.1247], ["C", "2i", 0.3907, 0.1886, 0.1336], ["C", "2i", 0.3931, 0.7147, 0.5899], ["C", "2i", 0.4199, 0.3541, 0.1976], ["C", "2i", 0.4236, 0.8785, 0.6537], ["C", "2i", 0.4683, 0.0739, 0.2078], ["C", "2i", 0.4702, 0.5994, 0.6629], ["H", "2i", 0.0079, 0.0808, 0.8719], ["H", "2i", 0.093, 0.3836, 0.4525], ["H", "2i", 0.1393, 0.924, 0.3658], ["H", "2i", 0.201, 0.678, 0.987], ["H", "2i", 0.254, 0.292, 0.792], ["H", "2i", 0.258, 0.184, 0.653], ["H", "2i", 0.3182, 0.1556, 0.04], ["H", "2i", 0.3197, 0.6823, 0.4966], ["H", "2i", 0.356, 0.5861, 0.1765], ["H", "2i", 0.3714, 0.9565, 0.6035], ["H", "2i", 0.4488, 0.4892, 0.6188], ["H", "2i", 0.486, 0.134, 0.814], ["O", "2i", 0.0273, 0.4275, 0.7261], ["O", "2i", 0.3052, 0.2267, 0.7421], ["O", "2i", 0.4322, 0.9116, 0.1425], ["N", "2i", 0.0475, 0.852, 0.8551], ["N", "2i", 0.1326, 0.1543, 0.4355], ["N", "2i", 0.1821, 0.5852, 0.94], ["N", "2i", 0.2476, 0.452, 0.9932]]}}, "measured": ["Measured at 294 K: a = 8.062 Å, b = 8.186 Å, c = 9.449 Å, α = 95.12°, β = 103.17° and γ = 99.83° (Acta Crystallographica E, 2008; COD 2217187). The relaxed volume is 7.5% smaller. In the measured cell, the relaxed fractional coordinates put every atom but H within 0.11 Å of its measured place, and every H within 0.27 Å. A measured place of H is often rough, above all where it was found with X-rays, which hardly see H and put it too near the atom that it is bonded to."], "notes_on_the_results": {"notes": ["DFT reaches this structure both by itself and after a learned potential has taken the relaxation's first steps. No distortion of lower symmetry was looked for, except any that an order of spins or orbitals brings, so the crystal may be unstable against one.", "Its volume ends 7% smaller than in the measured structure from which it began. The calculation leaves out thermal and zero-point expansion.", "The strongest bonds, judged by their lengths, form separate C₁₂H₁₀O₂N₄ and H₂O groups, and the shortest contact between those is H–O at 1.58 Å. Between atoms other than H it is O–O at 2.58 Å.", "No moments survive from a start with parallel spins.", "The band gap is indirect, from a point near k = (0.26, 0.16, 0.35) to the zone-boundary point k = (0.5, −0.5, 0). The least direct gap lies at the zone-boundary point k = (0.5, −0.5, 0). Here k is in the reciprocal axes of the conventional cell."]}, "run_times": {"relaxation_and_ground_state": ["The learned potential PET-MAD, first guess at the structure, which DFT may not use (62 atoms): 35 s on 4 vCPUs (AMD EPYC).", "r²SCAN+rVV10 single point, 2 runs (62 atoms, 18 k-points, spin-polarised): 15 to 20 s each on 16 vCPUs (Intel Xeon).", "r²SCAN+rVV10 relaxation, 4 runs (62 atoms): from 15 s (18 k-points, 2 steps) to 78 s (75 k-points, 2 steps) on 16 vCPUs (Intel Xeon), summing to 2.4 min.", "r²SCAN+rVV10 single point with band energies, 3 runs (62 atoms, 18 k-points): from 9 s (bands at 38 k-points) to 26 s (bands at 86 k-points) on 16 vCPUs, summing to 45 s.", "Together these used 62 vCPU-minutes."]}}